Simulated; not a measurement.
{"formula": "Cu2GeSe3", "space_group": "Imm2", "property": "Seebeck coefficient against doping and temperature", "of": {"carriers": "electrons"}, "method": {"name": "Boltzmann equation at a constant relaxation time, on HSE06's bands with spin–orbit coupling, as our own script fitted them to its levels and r²SCAN's", "program": "The DFT code and BoltzTraP2 26.3.1", "known_error": "In our tests on five undoped semimetals at 300 K, it had the wrong sign in two, and missed the measured coefficients by 8 to 79 μV/K, while it gave another, Fe₂VAl, a false gap of about 1 eV. Our only test on a doped crystal whose bands overlap by over 0.1 eV in r²SCAN was Cu₃SbSe₄, which is really a semiconductor, and there it missed measured coefficients by up to 370 μV/K."}, "notes": ["BoltzTraP2 interpolated the bands from 472 k-points that symmetry leaves distinct, and misses further points near the edges by about 3 meV.", "The undoped values hang on the gap, and the coefficient above all on the assumption that electrons and holes have the same relaxation time.", "Each mass is that of one parabolic band with as many electrons and the same conductivity or Seebeck coefficient. Those are of the electrons alone, and count the undoped crystal's own among them.", "The values without an axis are for grains of all orientations side by side.", "While one sign of carrier conducts, the coefficient depends on how the relaxation time changes with energy, and not on its length. The second set of values has scattering in proportion to the density of states, which in doped crystals missed measurements by more, nearly always falling short, and sometimes had the wrong sign.", "Doping only moves the Fermi level in the static crystal's bands, which is crude at 10²¹ per cm³. Phonon drag and polarons are left out, and whether the crystal can be so doped or so heated isn't calculated.", "The remaining notes are on the crystal's structure and ground state.", "r²SCAN puts Cu's and Ag's filled d levels too high, so such a compound's gap is typically 0.6 to 1.1 eV too narrow, and can close."], "caution": "Some of these results are doubtful; see the notes after them.", "structure": {"cell": {"a": 3.986, "b": 11.728, "c": 5.537}, "sites": [["Cu", "4d", 0, 0.3327, 0], ["Ge", "2a", 0, 0, 0.0292], ["Se", "2b", 0, 0.5, 0.2548], ["Se", "4d", 0, 0.1698, 0.2629]], "relaxed_in": "r²SCAN", "starting_structure": "a calculated one from the Materials Project"}, "values": {"seebeck_coefficient_microvolt_per_K": null}, "ground_state": {"method": "r²SCAN", "program": "dft", "energy_above_hull_meV_per_atom": 12, "magnetic_order": "none"}, "notes_on_the_results": {"notes": ["The fit to HSE06's levels misses by more than our check allows. So the figures are only a guide, and aren't counted as this crystal's values.", "The bands are r²SCAN's, corrected by a fit to HSE06's own levels at 72 k-points. Near the edges the fit misses a point that is left out of it by about 40 meV, on average.", "The bands have a gap of 0.07 eV, against an overlap of 0.33 eV in r²SCAN with spin–orbit coupling. A narrow gap or an overlap can change much with the method, and these results with it. HSE06 was made self-consistent on a thin k-mesh, which can widen a narrow gap by about 0.05 eV.", "Within 0.3 eV of their bottom, the conduction bands have minima at a point near k = (0, 1, 0.31) (2 valleys) and at Γ (one valley, 0.08 eV higher). Here k is in the reciprocal axes of the conventional cell. Near the conduction band's bottom the fit misses one of HSE06's own levels by 72 meV, so a valley there may be only the fit's, and the electrons' masses and coefficients may be well off. Valleys with a barrier of under 15 meV between them count as one.", "If the real crystal has a gap, even HSE06 may leave it too narrow or closed, since the structure was relaxed without one, which can move the bonds that set it.", "The undoped crystal's own electrons and holes change the coefficient by 10 μV/K or more up to 10¹⁹ per cm³ at 300 K, up to 10¹⁹ at 600 K and up to 10²⁰ at 900 K, and the second set's often at heavier doping and lower temperature too. Those values hang on the gap, and on giving electrons and holes the same relaxation time.", "The highest power factor is sought among the dopings of 10¹⁷ to 10²¹ per cm³ that give the coefficient the carriers' own sign, and leave the Fermi level within 0.5 eV of the gap. At 600 K its coefficient is under 100 μV/K in size, so the carriers' own conduction of heat would leave a poor thermoelectric."]}, "run_times": {"this_property": ["r²SCAN+SOC single point with band energies, 10 runs (6 atoms, 432 k-points): from 25 s (bands at 12 k-points) to 2.1 min (bands at 87 k-points) on 16 vCPUs, summing to 8.4 min.", "Gaussian-process model of a hybrid's correction to the bands, 5 runs: 2 to 5 s each on 4 vCPUs (AMD EPYC), summing to 20 s.", "HSE06+SOC single point with band energies, 4 runs (6 atoms, 36 k-points, light settings): from 2.9 min (bands at 14 k-points) to 5.0 min (bands at 18 k-points) on 16 vCPUs (AMD EPYC), summing to 15 min.", "BoltzTraP2, band interpolation and Boltzmann transport (6 atoms, 8 bands, 472 irreducible k-points): 30 s on 4 vCPUs (AMD EPYC).", "BoltzTraP2, band interpolation and search for valleys (6 atoms, 8 bands, 472 irreducible k-points): 31 s on 4 vCPUs (AMD EPYC).", "Together these used 6.4 vCPU-hours."]}}